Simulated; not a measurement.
{"formula": "Sc5MgIn4", "space_group": "Pmmm", "property": "orbital make-up of the electronic states", "method": {"name": "r²SCAN, with Löwdin's projections of the states", "program": "our DFT code", "known_error": "In our tests on 61 crystals, our DFT code and VASP agreed within 0.05 eV on a centre and 1 point on a share nine times in ten, but another choice of orbitals often changes a share by 10 to 60% of itself, and typically moves a centre by 0.1 eV, or by 0.3 for an early metal's d and 0.7 for a metal's p."}, "notes": ["Our DFT code projects the states on free atoms' orbitals, made orthogonal by Löwdin's method, and our own script averages over energy, so counts and shares are approximate.", "A shell's centre is the mean energy of the middle 80% of its filled states, over all its element's atoms, and its marks are the means around their 10% and 90% points. Its count includes its share of the bonds, so a formally empty shell has one too.", "Energies are from the Fermi level, and states are counted down to −17 eV. A shell may have gaps between its marks, so its centre is a mean and needn't be a level. Weight in a distant band can pull a mark far out, and the centre too.", "Densities of states are of both spins, and are converged to about 5%, except beside narrow peaks and in dips. Those at the Fermi level are averaged over about 0.1 eV, so beside a steep edge they take in its tail.", "The rest of the states lies in shells that aren't named, such as most elements' outer s, or in no orbital, as between the atoms. Most metals' empty p shells aren't projected on, so their neighbours' counts and shares take in part of that weight.", "The d shell of Sc is wide enough to take in part of the neighbours' states, so its weight in the filled states and at the Fermi level can be too high.", "These states are calculated without spin–orbit coupling, which would split In 5p."], "caution": "The crystal's structure or ground state is in some doubt; see the notes after the results.", "structure": {"cell": {"a": 3.255, "b": 4.313, "c": 15.997}, "sites": [["Sc", "1a", 0, 0, 0], ["Sc", "2q", 0, 0, 0.1977], ["Sc", "2q", 0, 0, 0.3961], ["Mg", "1h", 0.5, 0.5, 0.5], ["In", "2t", 0.5, 0.5, 0.0997], ["In", "2t", 0.5, 0.5, 0.3003]], "relaxed_in": "r²SCAN", "starting_structure": "a calculated one from the Alexandria database"}, "values": {"filled_shells": {"Sc 3d": {"electrons_per_atom": 1.9, "centre_eV": -1.27, "lower_mark_eV": -4.2, "upper_mark_eV": -0.2}, "In 5s": {"electrons_per_atom": 1.2, "centre_eV": -5.84, "lower_mark_eV": -7.9, "upper_mark_eV": -2.7}, "In 5p": {"electrons_per_atom": 2.5, "centre_eV": -2.42, "lower_mark_eV": -5.9, "upper_mark_eV": -0.7}}, "states_at_the_fermi_level_per_eV_per_atom": 0.55, "mean_states_per_eV_per_atom_in_ranges_from_the_fermi_level": {"−1.5 to 0 eV": 0.7, "−0.3 to 0 eV": 0.64, "0 to 0.3 eV": 0.57, "0 to 1.5 eV": 0.76}, "shares_at_the_fermi_level_percent": {"Sc 3d": 74, "In 5p": 16, "In 5s": 1, "the rest": 9}, "states_at_the_fermi_level_per_eV_per_atom_of_its_element": {"Sc 3d": 0.82, "In 5s": 0.011, "In 5p": 0.22}}, "ground_state": {"method": "r²SCAN", "program": "our DFT code", "energy_above_hull_meV_per_atom": 26, "magnetic_order": "antiferromagnetic", "kind_of_order_is_decided_in_this_method": false}, "notes_on_the_results": {"notes": ["Within 1.5 eV of the Fermi level the density of states, per eV and atom and averaged over about 0.1 eV, is highest (1.12) at +0.85 eV. Within 1.5 eV of the Fermi level it is lowest (0.51) at +0.40 eV.", "The remaining notes are on the crystal's structure and ground state.", "The crystal's relaxation began in space group P4/mmm with 10 atoms in the primitive cell, and didn't keep that symmetry.", "The magnetic order is undecided, since the lowest states are too close to rank with confidence. DFT often gives a metal weak moments that the real one lacks, so this one's may not be real."]}, "run_times": {"this_property": ["Our DFT code, r²SCAN single point with density of states (20 atoms, 275 k-points, 1,280-point k-mesh for the density of states, spin-polarised): 2.8 min on 16 vCPUs (AMD EPYC)."]}}